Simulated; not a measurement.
{"material": "amorphous B₁O₁.₀₉N₀.₂₇ on Ge", "family": "amorphous insulators on silicon, germanium and other cubic channels", "design": {"channel": "Ge", "host": "B", "guest": null, "share": 0.2, "nitrogen": 0.2}, "what": "one periodic stack of amorphous B₁O₁.₀₉N₀.₂₇ and Ge(001), with two interfaces", "formula": "B70Ge88N22O88", "method": "A stack is periodic, with two abrupt interfaces on Ge(001), and has no native oxide, interlayer, hydrogen or fixed charge. The insulator has just enough extra anions to take the electrons of the faces' cut bonds. The insulator was melted and quenched between the faces by the learned potential PET-MAD, with every mass set to 25 u, under restraints that keep the channel whole, its back bonds free of anions, the anions apart and the film unpolarised. Then r²SCAN relaxed it for up to about eight steps at one k-point, with the channel's inner planes held, and lined up the two sides by the potentials at their atoms. The insulator's edges are medians over 6 cells of the glass alone, which PET-MAD quenched and r²SCAN relaxed. They are from PBE0 with 1/ε∞ of exact exchange, in one snapshot of PET-MAD's zero-point and 300 K vibrations. The channel's edges are HSE06's at r²SCAN's lattice, with the valence edge raised as spin–orbit coupling raises r²SCAN's. The code is our DFT code, but for the channel's lattice and spin–orbit shift and the glass's ε∞, which are VASP's.", "check_against_measurements": {"summary": "This method failed its check, against internal photoemission from one group on 12 channels and photoemission from seven groups on silicon. Between channels, a change in the insulator's conduction edge over the channel's valence edge was 0.68 eV off (root mean square), where 0.5 was allowed and predicting no change gives 0.70. A change of insulator was 0.69 eV off for electrons, against 0.64, and 0.87 for holes, against 0.92. Without silica, both were about twice as far off as predicting no change. Against internal photoemission, the conduction edges of insulators other than silica lay 0.5 eV too low on silicon, on average, and 0.5 eV too high on germanium. Barriers for holes were 0.7 eV too high on average, and Al₂O₃'s and HfO₂'s on silicon 0.9 to 2.3 eV too high. Nine of the alloy channels weren't compared, SiGe among them. The channel's gap, which the barrier for electrons subtracts, is unchecked, as are the density, the permittivity and the bonds.", "properties": {}}, "caveats": ["The potential feels no long-range field, and it sets where the ions near the interface end up, and so the interface's dipole. Melting eight pairs again in r²SCAN moved their mean barriers by up to 0.7 eV, and the standard errors leave that out.", "A stack has a gap if r²SCAN gives it over 0.3 eV at its one k-point. The others are averaged in, and the mean is unsound if they are the majority.", "By our own rule, a cell is partly crystallised if its cations' strongest Bragg peak is over half a perfect crystal's. Glassy ones have 0.15 to 0.4 of it, and some lie between.", "The hybrid's gaps of these glasses can miss those of real films by about 2 eV either way. Silica's is 9.9 eV against a measured 8.9 (Afanas'ev and Stesmans, 2000)."], "this_stack": {"electron_barrier_ev": null, "hole_barrier_ev": null, "r2scan_gap_at_one_k_point_ev": 0.019}, "mean_of_all_stacks": {"electron_barrier_ev": null, "hole_barrier_ev": null, "percent_with_a_gap": 10.0}, "partly_crystallised": false, "strongest_bragg_peak_of_the_cations": 0.116, "mean_atom_of_the_channel_faces": {"bonds_to_insulator_anions": 1.812, "bonds_to_insulator_cations": 0.062, "bonds_along_the_face": 0.125, "share_with_under_four_bonds": 0.062}, "largest_force_left_ev_angstrom": 0.173, "quench_ps": 13.8, "structure_from_learned_potential": {"lattice_angstrom": [[11.361, 0.0, 0.0], [0.0, 11.361, 0.0], [0.0, 0.0, 33.765]], "sites_fractional": [["Ge", 0.0609, 0.0511, 0.4211], ["Ge", 0.2455, 0.2141, 0.4378], ["Ge", 0.0277, 0.5176, 0.416], ["Ge", 0.2466, 0.7151, 0.4179], ["Ge", 0.54, 0.0268, 0.4255], ["Ge", 0.7507, 0.2339, 0.4176], ["Ge", 0.5388, 0.5328, 0.4275], ["Ge", 0.748, 0.7309, 0.418], ["Ge", 0.1409, 0.36, 0.3832], ["Ge", 0.3771, 0.1225, 0.3855], ["Ge", 0.1334, 0.8751, 0.3831], ["Ge", 0.3958, 0.6189, 0.3767], ["Ge", 0.6262, 0.378, 0.3824], ["Ge", 0.8936, 0.121, 0.3783], ["Ge", 0.6333, 0.8799, 0.3808], ["Ge", 0.8851, 0.6253, 0.3747], ["Ge", 0.0057, 0.2557, 0.337], ["Ge", 0.2559, 0.9986, 0.3393], ["Ge", 0.0072, 0.7585, 0.3368], ["Ge", 0.2561, 0.4956, 0.3383], ["Ge", 0.4973, 0.2521, 0.3401], ["Ge", 0.7572, 0.0023, 0.3375], ["Ge", 0.5057, 0.758, 0.3368], ["Ge", 0.7503, 0.4988, 0.3373], ["Ge", 0.125, 0.125, 0.2944], ["Ge", 0.375, 0.375, 0.2944], ["Ge", 0.125, 0.625, 0.2944], ["Ge", 0.375, 0.875, 0.2944], ["Ge", 0.625, 0.125, 0.2944], ["Ge", 0.875, 0.375, 0.2944], ["Ge", 0.625, 0.625, 0.2944], ["Ge", 0.875, 0.875, 0.2944], ["Ge", 0.0, 0.0, 0.2524], ["Ge", 0.25, 0.25, 0.2524], ["Ge", 0.0, 0.5, 0.2524], ["Ge", 0.25, 0.75, 0.2524], ["Ge", 0.5, 0.0, 0.2524], ["Ge", 0.75, 0.25, 0.2524], ["Ge", 0.5, 0.5, 0.2524], ["Ge", 0.75, 0.75, 0.2524], ["Ge", 0.125, 0.375, 0.2103], ["Ge", 0.375, 0.125, 0.2103], ["Ge", 0.125, 0.875, 0.2103], ["Ge", 0.375, 0.625, 0.2103], ["Ge", 0.625, 0.375, 0.2103], ["Ge", 0.875, 0.125, 0.2103], ["Ge", 0.625, 0.875, 0.2103], ["Ge", 0.875, 0.625, 0.2103], ["Ge", 0.0, 0.25, 0.1682], ["Ge", 0.25, 0.0, 0.1682], ["Ge", 0.0, 0.75, 0.1682], ["Ge", 0.25, 0.5, 0.1682], ["Ge", 0.5, 0.25, 0.1682], ["Ge", 0.75, 0.0, 0.1682], ["Ge", 0.5, 0.75, 0.1682], ["Ge", 0.75, 0.5, 0.1682], ["Ge", 0.125, 0.125, 0.1262], ["Ge", 0.375, 0.375, 0.1262], ["Ge", 0.125, 0.625, 0.1262], ["Ge", 0.375, 0.875, 0.1262], ["Ge", 0.625, 0.125, 0.1262], ["Ge", 0.875, 0.375, 0.1262], ["Ge", 0.625, 0.625, 0.1262], ["Ge", 0.875, 0.875, 0.1262], ["Ge", 0.9985, 0.998, 0.0866], ["Ge", 0.2503, 0.2525, 0.085], ["Ge", 0.9943, 0.5002, 0.0846], ["Ge", 0.2508, 0.7548, 0.0867], ["Ge", 0.5053, 0.997, 0.0819], ["Ge", 0.751, 0.2489, 0.0826], ["Ge", 0.4997, 0.4976, 0.0866], ["Ge", 0.7522, 0.7525, 0.0834], ["Ge", 0.1169, 0.3723, 0.0445], ["Ge", 0.3751, 0.1277, 0.0441], ["Ge", 0.1222, 0.8731, 0.0465], ["Ge", 0.3838, 0.636, 0.0482], ["Ge", 0.6282, 0.3845, 0.0434], ["Ge", 0.8798, 0.1183, 0.0431], ["Ge", 0.6373, 0.8768, 0.0373], ["Ge", 0.8723, 0.6224, 0.0409], ["Ge", 0.0071, 0.2346, 0.0001], ["Ge", 0.2195, 0.0262, 0.0083], ["Ge", 0.0145, 0.7381, 0.0028], ["Ge", 0.2191, 0.5407, 0.0161], ["Ge", 0.5001, 0.2576, 0.0045], ["Ge", 0.8062, 0.9646, 0.9964], ["Ge", 0.5412, 0.7084, 0.0052], ["Ge", 0.6992, 0.5509, 0.0029], ["O", 0.3184, 0.8765, 0.8353], ["B", 0.5913, 0.2209, 0.863], ["B", 0.2555, 0.3332, 0.826], ["O", 0.2493, 0.7951, 0.5281], ["N", 0.3162, 0.2388, 0.7354], ["O", 0.8561, 0.4379, 0.9274], ["B", 0.9284, 0.7679, 0.7044], ["O", 0.8114, 0.2944, 0.4611], ["B", 0.9199, 0.2889, 0.774], ["B", 0.0706, 0.1851, 0.7099], ["B", 0.3413, 0.4351, 0.469], ["O", 0.7651, 0.0296, 0.9504], ["N", 0.5248, 0.5403, 0.6855], ["B", 0.8374, 0.4365, 0.7231], ["O", 0.9057, 0.7105, 0.5491], ["N", 0.21, 0.9451, 0.591], ["O", 0.1778, 0.7798, 0.6389], ["N", 0.2974, 0.0784, 0.5421], ["O", 0.9567, 0.513, 0.5468], ["O", 0.3467, 0.3225, 0.8007], ["B", 0.3518, 0.9422, 0.8662], ["O", 0.865, 0.2129, 0.6479], ["O", 0.9975, 0.0816, 0.7161], ["N", 0.7613, 0.8415, 0.7979], ["B", 0.8932, 0.9443, 0.592], ["N", 0.1283, 0.6325, 0.98], ["B", 0.3014, 0.1693, 0.699], ["N", 0.8431, 0.7649, 0.7335], ["O", 0.8818, 0.3917, 0.7577], ["N", 0.9981, 0.879, 0.583], ["O", 0.8768, 0.9892, 0.5209], ["B", 0.1019, 0.9427, 0.5671], ["O", 0.8373, 0.1118, 0.8894], ["O", 0.7162, 0.2872, 0.9299], ["B", 0.2989, 0.0341, 0.5813], ["O", 0.0086, 0.1399, 0.8508], ["B", 0.4538, 0.4696, 0.668], ["O", 0.2272, 0.2762, 0.6253], ["N", 0.2657, 0.7428, 0.7827], ["O", 0.3534, 0.3359, 0.4471], ["B", 0.4356, 0.8598, 0.7361], ["O", 0.173, 0.2487, 0.8331], ["N", 0.0946, 0.9983, 0.5287], ["O", 0.525, 0.901, 0.7143], ["B", 0.6462, 0.8275, 0.8723], ["O", 0.6549, 0.7333, 0.8479], ["N", 0.5196, 0.7535, 0.6606], ["B", 0.5237, 0.877, 0.6736], ["O", 0.0019, 0.7533, 0.9222], ["B", 0.1841, 0.576, 0.9456], ["B", 0.4271, 0.7315, 0.6326], ["O", 0.8286, 0.6423, 0.9187], ["B", 0.3437, 0.4096, 0.9497], ["B", 0.628, 0.5304, 0.8027], ["B", 0.2463, 0.8469, 0.6149], ["B", 0.9009, 0.0901, 0.855], ["O", 0.9889, 0.0095, 0.465], ["O", 0.8769, 0.1787, 0.7643], ["O", 0.1181, 0.3851, 0.5453], ["O", 0.4793, 0.7226, 0.9574], ["O", 0.9077, 0.9315, 0.9103], ["B", 0.6285, 0.2113, 0.9353], ["O", 0.0073, 0.2857, 0.6926], ["O", 0.5921, 0.1081, 0.5211], ["N", 0.1817, 0.1623, 0.6844], ["B", 0.1918, 0.6611, 0.8042], ["B", 0.7821, 0.9351, 0.5373], ["B", 0.5873, 0.3221, 0.7928], ["O", 0.3084, 0.3014, 0.5392], ["O", 0.5151, 0.2679, 0.7652], ["O", 0.1249, 0.1329, 0.9868], ["O", 0.1976, 0.4186, 0.7379], ["O", 0.4086, 0.0614, 0.9349], ["B", 0.1133, 0.6156, 0.8725], ["B", 0.8991, 0.2903, 0.6762], ["O", 0.1311, 0.6193, 0.4365], ["B", 0.7522, 0.6431, 0.4787], ["B", 0.569, 0.6557, 0.6848], ["N", 0.4235, 0.5311, 0.4658], ["B", 0.5964, 0.56, 0.8722], ["O", 0.3654, 0.8225, 0.6162], ["O", 0.7849, 0.9073, 0.5765], ["O", 0.7268, 0.2276, 0.5651], ["O", 0.2718, 0.9387, 0.969], ["B", 0.2894, 0.1911, 0.5239], ["B", 0.7671, 0.5268, 0.9191], ["O", 0.1698, 0.6747, 0.8436], ["B", 0.8186, 0.8651, 0.759], ["O", 0.9943, 0.6047, 0.875], ["O", 0.5891, 0.1766, 0.9726], ["O", 0.3946, 0.1125, 0.6812], ["O", 0.9448, 0.4627, 0.4564], ["N", 0.6075, 0.27, 0.8301], ["B", 0.191, 0.5312, 0.7486], ["B", 0.3858, 0.6428, 0.4837], ["O", 0.8881, 0.0371, 0.6165], ["O", 0.5189, 0.616, 0.8988], ["B", 0.4669, 0.0875, 0.9001], ["O", 0.0103, 0.6838, 0.6101], ["N", 0.5624, 0.1716, 0.8999], ["B", 0.2119, 0.0351, 0.5086], ["O", 0.5867, 0.8174, 0.9073], ["N", 0.187, 0.5598, 0.9041], ["O", 0.8155, 0.5545, 0.7229], ["O", 0.3324, 0.3935, 0.9106], ["O", 0.3506, 0.7897, 0.7189], ["B", 0.9099, 0.0802, 0.7429], ["N", 0.2232, 0.1616, 0.488], ["O", 0.3014, 0.9105, 0.9017], ["O", 0.2554, 0.4708, 0.6094], ["O", 0.3865, 0.3824, 0.6561], ["B", 0.9399, 0.1365, 0.6297], ["O", 0.237, 0.617, 0.7244], ["O", 0.6817, 0.5296, 0.9529], ["B", 0.299, 0.696, 0.5425], ["B", 0.2222, 0.3793, 0.5261], ["B", 0.9883, 0.998, 0.5052], ["O", 0.6577, 0.692, 0.71], ["B", 0.6006, 0.9979, 0.503], ["B", 0.7033, 0.734, 0.8102], ["O", 0.6986, 0.511, 0.8838], ["O", 0.9467, 0.3335, 0.5103], ["O", 0.0575, 0.1583, 0.6244], ["O", 0.15, 0.5629, 0.7855], ["O", 0.1078, 0.2314, 0.7493], ["N", 0.6589, 0.6228, 0.4484], ["O", 0.7012, 0.9293, 0.8621], ["B", 0.2812, 0.7171, 0.7407], ["B", 0.9748, 0.7526, 0.5793], ["O", 0.4324, 0.0329, 0.8655], ["O", 0.8185, 0.7397, 0.4664], ["B", 0.3961, 0.271, 0.7661], ["O", 0.8505, 0.976, 0.7501], ["B", 0.4222, 0.0536, 0.6467], ["O", 0.6921, 0.63, 0.7901], ["O", 0.407, 0.3517, 0.9763], ["O", 0.2718, 0.5004, 0.9654], ["B", 0.0532, 0.2319, 0.8294], ["B", 0.3378, 0.8376, 0.798], ["O", 0.2486, 0.645, 0.5743], ["B", 0.2898, 0.3743, 0.63], ["B", 0.6645, 0.1703, 0.5429], ["B", 0.9361, 0.6625, 0.9046], ["O", 0.651, 0.1308, 0.4389], ["O", 0.6793, 0.9181, 0.5163], ["N", 0.9197, 0.8547, 0.9787], ["B", 0.2026, 0.2989, 0.7418], ["N", 0.8995, 0.2604, 0.966], ["O", 0.2499, 0.4356, 0.8489], ["B", 0.8273, 0.3293, 0.9407], ["N", 0.0047, 0.7574, 0.6777], ["O", 0.5099, 0.9693, 0.6488], ["O", 0.2543, 0.9441, 0.4802], ["B", 0.0069, 0.4121, 0.5332], ["O", 0.9821, 0.3059, 0.8092], ["N", 0.3292, 0.7422, 0.4646], ["B", 0.2784, 0.8332, 0.4904], ["O", 0.7836, 0.581, 0.5116], ["O", 0.3955, 0.6164, 0.6238], ["O", 0.3948, 0.6454, 0.5246], ["O", 0.3719, 0.0765, 0.611], ["B", 0.3272, 0.9712, 0.9352], ["O", 0.2463, 0.4518, 0.4948], ["B", 0.8823, 0.5999, 0.5352], ["B", 0.0628, 0.744, 0.6416], ["B", 0.7647, 0.6604, 0.7238], ["B", 0.9003, 0.3635, 0.4744], ["B", 0.3017, 0.5775, 0.6022], ["B", 0.1547, 0.197, 0.6443], ["B", 0.8334, 0.0254, 0.9169], ["B", 0.9406, 0.8483, 0.9365], ["O", 0.554, 0.5371, 0.8347], ["B", 0.2588, 0.4632, 0.8872], ["O", 0.8203, 0.3733, 0.6895], ["O", 0.5215, 0.9693, 0.474], ["O", 0.6354, 0.4295, 0.7818], ["O", 0.4271, 0.8849, 0.776], ["B", 0.5311, 0.7148, 0.9203], ["O", 0.8607, 0.012, 0.8276], ["B", 0.7725, 0.9313, 0.8284]]}, "structure_after_r2scan": {"lattice_angstrom": [[11.361, 0.0, 0.0], [0.0, 11.361, 0.0], [0.0, 0.0, 33.765]], "sites_fractional": [["Ge", 0.0543, 0.0452, 0.4187], ["Ge", 0.2358, 0.2106, 0.4341], ["Ge", 0.012, 0.513, 0.4126], ["Ge", 0.2333, 0.713, 0.4165], ["Ge", 0.5246, 0.0275, 0.4197], ["Ge", 0.7417, 0.2319, 0.4158], ["Ge", 0.5179, 0.5341, 0.4258], ["Ge", 0.7355, 0.7275, 0.4151], ["Ge", 0.1322, 0.3571, 0.3821], ["Ge", 0.3675, 0.123, 0.3808], ["Ge", 0.1285, 0.8726, 0.3805], ["Ge", 0.3838, 0.6206, 0.3749], ["Ge", 0.6166, 0.3795, 0.3824], ["Ge", 0.8861, 0.1207, 0.3767], ["Ge", 0.6263, 0.8785, 0.3786], ["Ge", 0.8747, 0.6254, 0.3721], ["Ge", 0.0016, 0.2524, 0.336], ["Ge", 0.2508, 0.9954, 0.3372], ["Ge", 0.0032, 0.7554, 0.3361], ["Ge", 0.2502, 0.4913, 0.3382], ["Ge", 0.4951, 0.2514, 0.3393], ["Ge", 0.7534, 0.0007, 0.3368], ["Ge", 0.5012, 0.754, 0.3358], ["Ge", 0.7441, 0.4945, 0.3365], ["Ge", 0.125, 0.125, 0.2944], ["Ge", 0.375, 0.375, 0.2944], ["Ge", 0.125, 0.625, 0.2944], ["Ge", 0.375, 0.875, 0.2944], ["Ge", 0.625, 0.125, 0.2944], ["Ge", 0.875, 0.375, 0.2944], ["Ge", 0.625, 0.625, 0.2944], ["Ge", 0.875, 0.875, 0.2944], ["Ge", 0.0, 0.0, 0.2524], ["Ge", 0.25, 0.25, 0.2524], ["Ge", 0.0, 0.5, 0.2524], ["Ge", 0.25, 0.75, 0.2524], ["Ge", 0.5, 0.0, 0.2524], ["Ge", 0.75, 0.25, 0.2524], ["Ge", 0.5, 0.5, 0.2524], ["Ge", 0.75, 0.75, 0.2524], ["Ge", 0.125, 0.375, 0.2103], ["Ge", 0.375, 0.125, 0.2103], ["Ge", 0.125, 0.875, 0.2103], ["Ge", 0.375, 0.625, 0.2103], ["Ge", 0.625, 0.375, 0.2103], ["Ge", 0.875, 0.125, 0.2103], ["Ge", 0.625, 0.875, 0.2103], ["Ge", 0.875, 0.625, 0.2103], ["Ge", 0.0, 0.25, 0.1682], ["Ge", 0.25, 0.0, 0.1682], ["Ge", 0.0, 0.75, 0.1682], ["Ge", 0.25, 0.5, 0.1682], ["Ge", 0.5, 0.25, 0.1682], ["Ge", 0.75, 0.0, 0.1682], ["Ge", 0.5, 0.75, 0.1682], ["Ge", 0.75, 0.5, 0.1682], ["Ge", 0.125, 0.125, 0.1262], ["Ge", 0.375, 0.375, 0.1262], ["Ge", 0.125, 0.625, 0.1262], ["Ge", 0.375, 0.875, 0.1262], ["Ge", 0.625, 0.125, 0.1262], ["Ge", 0.875, 0.375, 0.1262], ["Ge", 0.625, 0.625, 0.1262], ["Ge", 0.875, 0.875, 0.1262], ["Ge", 0.9979, 0.9994, 0.0855], ["Ge", 0.2489, 0.2531, 0.0837], ["Ge", 0.9945, 0.4983, 0.0839], ["Ge", 0.2484, 0.7566, 0.0869], ["Ge", 0.5041, 0.9999, 0.0814], ["Ge", 0.751, 0.248, 0.0823], ["Ge", 0.4985, 0.4961, 0.0865], ["Ge", 0.7514, 0.7544, 0.0835], ["Ge", 0.1113, 0.3683, 0.0411], ["Ge", 0.3738, 0.1282, 0.0416], ["Ge", 0.1209, 0.8732, 0.0447], ["Ge", 0.3769, 0.6324, 0.0487], ["Ge", 0.6255, 0.3806, 0.0425], ["Ge", 0.8791, 0.1188, 0.0408], ["Ge", 0.6358, 0.8783, 0.0364], ["Ge", 0.8707, 0.623, 0.0415], ["Ge", 0.0044, 0.2282, 0.9933], ["Ge", 0.219, 0.0249, 0.0053], ["Ge", 0.0079, 0.7391, 0.002], ["Ge", 0.212, 0.5414, 0.0148], ["Ge", 0.498, 0.2584, 0.0015], ["Ge", 0.8043, 0.9649, 0.9939], ["Ge", 0.5355, 0.7067, 0.0084], ["Ge", 0.6949, 0.5531, 0.0056], ["O", 0.3355, 0.8437, 0.837], ["B", 0.5817, 0.214, 0.8576], ["B", 0.2307, 0.3455, 0.8212], ["O", 0.2391, 0.7989, 0.5282], ["N", 0.28, 0.2412, 0.7307], ["O", 0.8505, 0.4436, 0.9316], ["B", 0.8916, 0.7458, 0.7074], ["O", 0.8043, 0.2783, 0.4607], ["B", 0.8705, 0.2767, 0.7705], ["B", 0.033, 0.1711, 0.7072], ["B", 0.3257, 0.4227, 0.4647], ["O", 0.7673, 0.0331, 0.948], ["N", 0.5067, 0.5467, 0.6763], ["B", 0.7876, 0.4286, 0.7193], ["O", 0.8503, 0.7227, 0.5509], ["N", 0.1673, 0.948, 0.5881], ["O", 0.1273, 0.7935, 0.6392], ["N", 0.2623, 0.072, 0.5376], ["O", 0.9389, 0.5396, 0.5428], ["O", 0.3175, 0.3375, 0.7936], ["B", 0.3719, 0.9114, 0.867], ["O", 0.8431, 0.2423, 0.6341], ["O", 0.9624, 0.0676, 0.7129], ["N", 0.7395, 0.8283, 0.8006], ["B", 0.8509, 0.9746, 0.5801], ["N", 0.1197, 0.6338, 0.9785], ["B", 0.2672, 0.1686, 0.6953], ["N", 0.8039, 0.7467, 0.7354], ["O", 0.8176, 0.3718, 0.7533], ["N", 0.9494, 0.8962, 0.5794], ["O", 0.8436, 0.9717, 0.5075], ["B", 0.0608, 0.9479, 0.5643], ["O", 0.8276, 0.1083, 0.8842], ["O", 0.7174, 0.2857, 0.9255], ["B", 0.2597, 0.0323, 0.5779], ["O", 0.9926, 0.1387, 0.8417], ["B", 0.4275, 0.4798, 0.661], ["O", 0.1937, 0.2855, 0.6255], ["N", 0.2624, 0.7242, 0.7826], ["O", 0.3499, 0.3242, 0.4431], ["B", 0.4121, 0.8547, 0.7333], ["O", 0.1396, 0.2699, 0.824], ["N", 0.0604, 0.9917, 0.5234], ["O", 0.4859, 0.9131, 0.709], ["B", 0.6472, 0.8061, 0.8782], ["O", 0.6097, 0.7365, 0.8479], ["N", 0.4863, 0.7626, 0.6562], ["B", 0.4887, 0.8863, 0.6691], ["O", 0.9988, 0.7708, 0.9168], ["B", 0.1767, 0.5767, 0.9447], ["B", 0.3836, 0.741, 0.6327], ["O", 0.8295, 0.6501, 0.9239], ["B", 0.3378, 0.4124, 0.9487], ["B", 0.593, 0.5241, 0.8043], ["B", 0.1992, 0.8557, 0.6152], ["B", 0.8929, 0.0796, 0.8509], ["O", 0.9725, 0.986, 0.4571], ["O", 0.8409, 0.162, 0.7616], ["O", 0.0991, 0.4102, 0.541], ["O", 0.4686, 0.7098, 0.9612], ["O", 0.9433, 0.9687, 0.9151], ["B", 0.6267, 0.2119, 0.9304], ["O", 0.9683, 0.2704, 0.6896], ["O", 0.5399, 0.1002, 0.5216], ["N", 0.1464, 0.1558, 0.6803], ["B", 0.1838, 0.6484, 0.8045], ["B", 0.7441, 0.9401, 0.527], ["B", 0.551, 0.3175, 0.7887], ["O", 0.2724, 0.2949, 0.5348], ["O", 0.4808, 0.2614, 0.7603], ["O", 0.1255, 0.1298, 0.9826], ["O", 0.1456, 0.4109, 0.735], ["O", 0.414, 0.051, 0.9325], ["B", 0.1017, 0.6138, 0.8729], ["B", 0.8701, 0.2956, 0.6692], ["O", 0.1145, 0.6174, 0.4311], ["B", 0.7298, 0.643, 0.4763], ["B", 0.5363, 0.6659, 0.6803], ["N", 0.401, 0.524, 0.4633], ["B", 0.5891, 0.5508, 0.8769], ["O", 0.318, 0.8315, 0.6178], ["O", 0.7402, 0.9355, 0.5669], ["O", 0.6362, 0.2833, 0.5486], ["O", 0.2709, 0.9343, 0.9668], ["B", 0.2543, 0.1843, 0.5202], ["B", 0.7656, 0.5365, 0.9229], ["O", 0.1547, 0.6693, 0.8425], ["B", 0.7893, 0.8497, 0.7611], ["O", 0.9829, 0.607, 0.877], ["O", 0.5861, 0.1822, 0.9679], ["O", 0.3605, 0.1181, 0.6759], ["O", 0.9118, 0.458, 0.4483], ["N", 0.5867, 0.2586, 0.8233], ["B", 0.1676, 0.5207, 0.7479], ["B", 0.3538, 0.6294, 0.4836], ["O", 0.8547, 0.0893, 0.59], ["O", 0.5086, 0.6014, 0.9033], ["B", 0.4749, 0.0727, 0.8978], ["O", 0.9601, 0.7015, 0.61], ["N", 0.5625, 0.1658, 0.8955], ["B", 0.1803, 0.0246, 0.5049], ["O", 0.5984, 0.7923, 0.9148], ["N", 0.1774, 0.5577, 0.9034], ["O", 0.7497, 0.5418, 0.7212], ["O", 0.3224, 0.3914, 0.91], ["O", 0.3317, 0.7766, 0.7173], ["B", 0.8782, 0.0637, 0.7413], ["N", 0.1946, 0.1554, 0.4822], ["O", 0.3253, 0.8819, 0.9032], ["O", 0.1964, 0.4864, 0.6158], ["O", 0.3577, 0.3939, 0.6497], ["B", 0.9128, 0.1637, 0.6148], ["O", 0.2214, 0.6023, 0.7238], ["O", 0.6772, 0.5397, 0.9551], ["B", 0.2648, 0.6911, 0.5429], ["B", 0.1961, 0.3795, 0.5206], ["B", 0.9597, 0.9826, 0.4979], ["O", 0.6148, 0.7017, 0.7094], ["B", 0.5562, 0.0018, 0.4983], ["B", 0.666, 0.7294, 0.8117], ["O", 0.7011, 0.5242, 0.8862], ["O", 0.9252, 0.3547, 0.5091], ["O", 0.0322, 0.1601, 0.6179], ["O", 0.1373, 0.5514, 0.7858], ["O", 0.0751, 0.2157, 0.7452], ["N", 0.6408, 0.6234, 0.4443], ["O", 0.7314, 0.8885, 0.871], ["B", 0.2698, 0.7008, 0.7406], ["B", 0.9224, 0.77, 0.58], ["O", 0.4495, 0.0053, 0.8647], ["O", 0.8022, 0.7351, 0.4633], ["B", 0.3632, 0.276, 0.7606], ["O", 0.825, 0.9563, 0.7489], ["B", 0.3878, 0.0579, 0.6419], ["O", 0.6472, 0.6284, 0.7904], ["O", 0.4043, 0.358, 0.9754], ["O", 0.2668, 0.5042, 0.9641], ["B", 0.0235, 0.2378, 0.8217], ["B", 0.338, 0.8162, 0.798], ["O", 0.2051, 0.6515, 0.5746], ["B", 0.2483, 0.3882, 0.631], ["B", 0.5921, 0.1928, 0.5365], ["B", 0.9317, 0.6724, 0.9061], ["O", 0.6371, 0.128, 0.4329], ["O", 0.6431, 0.9236, 0.5045], ["N", 0.919, 0.8563, 0.9767], ["B", 0.1631, 0.2928, 0.7388], ["N", 0.9151, 0.2486, 0.9525], ["O", 0.24, 0.4358, 0.8484], ["B", 0.8274, 0.3283, 0.9372], ["N", 0.9685, 0.7341, 0.6806], ["O", 0.4779, 0.9764, 0.6426], ["O", 0.2245, 0.9347, 0.4766], ["B", 0.9863, 0.4364, 0.5306], ["O", 0.9424, 0.3041, 0.8021], ["N", 0.3072, 0.7343, 0.4643], ["B", 0.258, 0.8279, 0.4894], ["O", 0.7548, 0.5828, 0.5096], ["O", 0.3463, 0.6265, 0.6254], ["O", 0.3449, 0.6197, 0.524], ["O", 0.3324, 0.0781, 0.6065], ["B", 0.3376, 0.9566, 0.9344], ["O", 0.2203, 0.4338, 0.4852], ["B", 0.8475, 0.6131, 0.535], ["B", 0.0182, 0.7457, 0.6431], ["B", 0.7152, 0.6533, 0.7246], ["B", 0.8806, 0.3643, 0.4723], ["B", 0.2484, 0.5892, 0.6058], ["B", 0.1224, 0.2, 0.641], ["B", 0.8455, 0.0406, 0.9167], ["B", 0.9527, 0.8668, 0.9356], ["O", 0.5444, 0.5172, 0.8409], ["B", 0.2488, 0.4615, 0.8868], ["O", 0.7939, 0.3799, 0.6824], ["O", 0.4788, 0.9847, 0.4673], ["O", 0.5817, 0.4323, 0.7791], ["O", 0.415, 0.8733, 0.7734], ["B", 0.5279, 0.6977, 0.9258], ["O", 0.8592, 0.9879, 0.8272], ["B", 0.7748, 0.9049, 0.8328]]}, "definitions": "The barrier for holes is the channel's valence edge less the insulator's, and that for electrons is the insulator's conduction edge less the channel's. By our own rule, the glass's valence edge passes over one filled level for every 20 anions, which in oxides usually puts it 0.2 to 0.7 eV under the highest, and with nitrogen can put it further. Its conduction edge passes over up to as many empty levels that are spread over fewer than ten atoms.", "notes_on_the_results": {"why_null": "Most of this design's stacks have no gap, so charge can cross their interfaces and pin the line-up. The mean barriers are left null, as are those of each stack with no gap."}, "run_times": ["r²SCAN and HSE06 on the channel's crystal in our DFT code (8 atoms): 44 s on 16 vCPUs (Intel Xeon).", "melt, quench and vibrations of the glass with PET-MAD, 6 runs (137 atoms): 1,628 to 3,449 s each on 4 vCPUs (AMD EPYC, Intel Xeon).", "r²SCAN relaxation of the glass in our DFT code, 6 runs (137 atoms): 357 to 791 s each on 16 vCPUs (AMD EPYC, Intel Xeon).", "levels of the glass in our DFT code, once with HSE06 and twice with dielectric-dependent PBE0, 6 runs (137 atoms): 206 to 301 s each on 16 vCPUs (AMD EPYC).", "melt and quench of the insulator on the channel with PET-MAD, 10 runs (268 atoms): 1,277 to 1,952 s each on 16 vCPUs (AMD EPYC).", "r²SCAN relaxation of the stack in our DFT code, 10 runs (268 atoms): 380 to 915 s each on 16 vCPUs (AMD EPYC, Intel Xeon)."]}